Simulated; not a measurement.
{"formula": "La4Ni3Pb4", "space_group": "R3", "property": "orbital make-up of the electronic states", "method": {"name": "r²SCAN, with Löwdin's projections of the states", "program": "our DFT code", "known_error": "In our tests on 61 crystals, our DFT code and VASP agreed within 0.05 eV on a centre and 1 point on a share nine times in ten, but another choice of orbitals often changes a share by 10 to 60% of itself, and typically moves a centre by 0.1 eV, or by 0.3 for an early metal's d and 0.7 for a metal's p."}, "notes": ["Our DFT code projects the states on free atoms' orbitals, made orthogonal by Löwdin's method, and our own script averages over energy, so counts and shares are approximate.", "A shell's centre is the mean energy of the middle 80% of its filled states, over all its element's atoms, and its marks are the means around their 10% and 90% points. Its count includes its share of the bonds, so a formally empty shell has one too.", "Energies are from the Fermi level, and states are counted down to −12 eV, or −17 for La 5d, Pb 6s and Pb 6p. A shell may have gaps between its marks, so its centre is a mean and needn't be a level. Weight in a distant band can pull a mark far out, and the centre too.", "Densities of states are of both spins, and are converged to about 5%, except beside narrow peaks and in dips. Those at the Fermi level are averaged over about 0.1 eV, so beside a steep edge they take in its tail.", "The rest of the states lies in shells that aren't named, such as most elements' outer s, or in no orbital, as between the atoms. Most metals' empty p shells aren't projected on, so their neighbours' counts and shares take in part of that weight.", "The d shell of La is wide enough to take in part of the neighbours' states, so its weight in the filled states and at the Fermi level can be too high.", "The f shell of La is empty in the free atom, so its count is mixed in from other states, and its weight in the filled states and at the Fermi level depends much on the projection.", "These states are calculated without spin–orbit coupling, which would split Pb 6p."], "structure": {"cell": {"a": 9.849, "c": 10.408}, "sites": [["La", "3a", 0, 0, 0], ["La", "9b", 0.0098, 0.7586, 0.5496], ["Ni", "9b", 0.0318, 0.1567, 0.742], ["Pb", "3a", 0, 0, 0.3278], ["Pb", "9b", 0.0633, 0.347, 0.9433]], "relaxed_in": "r²SCAN", "starting_structure": "a calculated one from the Materials Project"}, "values": {"filled_shells": {"La 5d": {"electrons_per_atom": 2.2, "centre_eV": -1.98, "lower_mark_eV": -5.6, "upper_mark_eV": -0.3}, "La 4f": {"electrons_per_atom": 0.2, "centre_eV": -1.53, "lower_mark_eV": -3.4, "upper_mark_eV": -0.2}, "Ni 3d": {"electrons_per_atom": 8.9, "centre_eV": -1.83, "lower_mark_eV": -2.7, "upper_mark_eV": -0.9}, "Pb 6s": {"electrons_per_atom": 1.5, "centre_eV": -8.93, "lower_mark_eV": -10.5, "upper_mark_eV": -5.4}, "Pb 6p": {"electrons_per_atom": 2.7, "centre_eV": -2.47, "lower_mark_eV": -5.5, "upper_mark_eV": -0.8}}, "states_at_the_fermi_level_per_eV_per_atom": 0.7, "mean_states_per_eV_per_atom_in_ranges_from_the_fermi_level": {"−1.5 to 0 eV": 0.99, "−0.3 to 0 eV": 0.61, "0 to 0.3 eV": 0.61, "0 to 1.5 eV": 0.89}, "shares_at_the_fermi_level_percent": {"La 5d": 43, "Ni 3d": 22, "Pb 6p": 17, "La 4f": 5, "Pb 6s": 2, "the rest": 12}, "states_at_the_fermi_level_per_eV_per_atom_of_its_element": {"La 5d": 0.82, "La 4f": 0.088, "Ni 3d": 0.55, "Pb 6s": 0.045, "Pb 6p": 0.33}}, "ground_state": {"method": "r²SCAN", "program": "our DFT code", "energy_above_hull_meV_per_atom": 205, "magnetic_order": "none"}, "notes_on_the_results": {"notes": ["Within 1.5 eV of the Fermi level the density of states, per eV and atom and averaged over about 0.1 eV, is highest (1.92) at −1.45 eV. Within 1.5 eV of the Fermi level it is lowest (0.34) at −0.25 eV."]}, "run_times": {"this_property": ["Our DFT code, r²SCAN single point with density of states (11 atoms, 6×6×6 k-mesh, 10×10×10 k-mesh for the density of states): 67 s on 16 vCPUs (AMD EPYC)."]}}